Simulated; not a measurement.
{"material": "amorphous Be₀.₈Ti₀.₂O₁.₂ on 4H-SiC", "family": "amorphous insulators on GaN and silicon carbide", "design": {"channel": "4H-SiC", "host": "Be", "guest": "Ti", "share": 0.2, "nitrogen": 0}, "what": "band alignment of amorphous Be₀.₈Ti₀.₂O₁.₂ on 4H-SiC(0001)", "method": "The line-up is the mean of 10 stacks in r²SCAN, and the insulator's edges are the median of 6 vibrating cells in dielectric-dependent PBE0. All were quenched with the learned potential PET-MAD. The channel's edges are HSE06's, with spin–orbit coupling. The code is our DFT code, but for the channel's lattice and spin–orbit shift and the permittivity, which are VASP's. The interfaces are abrupt, with no interlayer. A stack has a gap if r²SCAN gives it over 0.3 eV at its one k-point. The others are averaged in, and the barriers are unsound if they are the majority. The optical permittivity is from r²SCAN in VASP.", "check_against_measurements": {"summary": "Barriers for holes were compared with 18 photoemission values from three groups, mostly of simple oxides on GaN. A change of insulator within one group's values was 0.63 eV off, against 1.03 eV for predicting no change, but among the metal oxides alone it was hardly better than predicting no change. Barriers for electrons failed the same check (1.6 eV off, no better than no change), and oxynitrides, the interface's own dipole and the other properties are unchecked.", "properties": {"barrier for holes": {"bar": "missed, with an error in a change of 0.63 eV, where 0.5 was allowed and predicting no change gives 1.03", "least_change_taken_as_resolved": "0.65 eV"}}, "failed": {"barrier for electrons": "an error in a change of 1.63 eV, against a bar of 0.50 and 1.60 for predicting no change"}}, "known_limit": "Against 12 measured cases on GaN and SiC, ten of this method's conduction edges were within about 0.8 eV, as often high as low. MgO's was about 3 eV too low, and that of an oxide of Al and Ti 1.5 eV too high. So a change in the barrier for electrons between insulators was no better than predicting none.", "caveats": ["By our own rule, a cell is partly crystallised if its cations' strongest Bragg peak is over half a perfect crystal's. Glassy ones have 0.15 to 0.4 of it, and some lie between.", "The hybrid's gaps of these glasses can miss those of real films by about 2 eV either way. Silica's is 9.9 eV against a measured 8.9 (Afanas'ev and Stesmans, 2000), and MgO's barriers on GaN are 2.3 eV for holes and 0.1 for electrons, against a measured 1.2 and 2.8 (Supardan and colleagues, 2019)."], "percent_of_stacks_with_a_gap": 100.0, "channel_gap_ev": 3.137, "values": {"electron_barrier_ev": 0.57, "hole_barrier_ev": 2.418, "insulator_gap_ev": 6.125, "density_g_cm3": 2.652, "optical_permittivity": 3.164}, "standard_errors_of_sampling": {"electron_barrier_ev": 0.133, "hole_barrier_ev": 0.142, "insulator_gap_ev": 0.129, "density_g_cm3": 0.029, "optical_permittivity": 0.024}, "partly_crystallised_but_counted_with_the_rest": {"stacks": "0 of 10", "cells_of_the_glass": "0 of 6"}, "definitions": "The barrier for holes is the channel's valence edge less the insulator's, and that for electrons is the insulator's conduction edge less the channel's. By our own rule, the glass's valence edge passes over one filled level for every 20 anions, which in oxides usually puts it 0.2 to 0.7 eV under the highest, and with nitrogen can put it further. Its conduction edge passes over up to as many empty levels that are spread over fewer than ten atoms.", "run_times": ["r²SCAN and HSE06 on the channel's crystal in our DFT code (8 atoms): 8 s on 16 vCPUs (Intel Xeon).", "melt, quench and vibrations of the glass with PET-MAD, 6 runs (132 atoms): 2,782 to 10,249 s each on 4 vCPUs (AMD EPYC).", "r²SCAN relaxation of the glass in our DFT code, 6 runs (132 atoms): 163 to 365 s each on 16 vCPUs (AMD EPYC, Intel Xeon).", "levels of the glass in our DFT code, once with HSE06 and twice with dielectric-dependent PBE0, 6 runs (132 atoms): 193 to 381 s each on 16 vCPUs (AMD EPYC).", "melt and quench of the insulator on the channel with PET-MAD, 10 runs (301 atoms): 972 to 2,276 s each on 16 vCPUs (AMD EPYC).", "r²SCAN relaxation of the stack in our DFT code, 10 runs (397 atoms): 148 to 316 s each on 16 vCPUs (AMD EPYC, Intel Xeon)."]}